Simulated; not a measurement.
{"formula": "Zr2Cu2In", "space_group": "P4/mbm", "property": "electric field gradients and quadrupole couplings", "method": {"name": "r²SCAN", "program": "dft", "known_error": "In our tests on 74 crystals, 83 quadrupole couplings of various elements lay typically 10% from the measured ones, and within 25% four times in five, though small ones can be far off."}, "notes": ["The gradients are for atoms at rest. Vzz is the tensor's principal value of largest size. A coupling is the size of eQVzz/h, for the isotope's tabulated quadrupole moment Q (Stone, IAEA, INDC(NDS)-0833, 2021).", "Spin–orbit coupling is left out, which can move the gradients at and beside In. In our tests it moved some heavy elements' by next to nothing, and Bi's in Bi₂Se₃ by over half."], "caution": "Some of these results are doubtful; see the notes after them.", "values": {"sites": {"Zr": {"Vzz_1e21_V_per_m2": 6.75, "asymmetry": 0.83, "isotope": "91Zr", "quadrupole_coupling_size_MHz": 28.7, "highest_NQR_line_MHz": 7.81}, "Cu": {"Vzz_1e21_V_per_m2": -2.25, "asymmetry": 0.94, "Vzz_axis": "at right angles to c (towards a neighbouring Cu)", "isotope": "63Cu", "quadrupole_coupling_size_MHz": 12.0, "highest_NQR_line_MHz": 6.81}, "In": {"Vzz_1e21_V_per_m2": 8.27, "asymmetry": 0.0, "isotope": "115In", "quadrupole_coupling_size_MHz": 154, "highest_NQR_line_MHz": 25.7}}}, "structure": {"cell": {"a": 7.119, "c": 3.543}, "sites": [["Zr", "4g", 0.1709, 0.6709, 0], ["Cu", "4h", 0.3773, 0.8773, 0.5], ["In", "2b", 0, 0, 0.5]], "relaxed_in": "r²SCAN", "starting_structure": "a calculated one from the Alexandria database"}, "ground_state": {"method": "r²SCAN", "program": "dft", "energy_above_hull_meV_per_atom": 22, "magnetic_order": "none"}, "notes_on_the_results": {"notes": ["By Löwdin's projections, Cu's d orbitals hold 9.63 electrons, and dxy + dx²−y² − (dxz + dyz)/2 − dz² is +0.01, with z along the axis of Vzz. These counts move charge from anions to cations, so they compare only between sites with like neighbours, and to about 0.03 electron. A positive imbalance makes Vzz more positive, but uneven p orbitals, which aren't counted, often outweigh it.", "At Zr and In, a coarser mesh of k-points may change the gradient by up to a quarter, or by 0.04 × 10²¹ V/m² where it is small.", "Where the asymmetry is near 1, Vzz's sign and axis say little.", "The remaining notes are on the crystal's structure and ground state.", "The crystal lies 22 meV per atom above another structure of this formula, one from OQMD in space group P4_2/mnm."]}, "run_times": {"this_property": ["r²SCAN single point with electric field gradients, 2 runs (10 atoms): 9 s (2,048 k-points) and 10 s (1,078 k-points) on 16 vCPUs.", "r²SCAN single point (10 atoms, 504 k-points): 47 s on 4 vCPUs (Intel Xeon).", "Together these used 8.2 vCPU-minutes."]}}